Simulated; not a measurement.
{"series": "β-Hydride elimination from vinyl in M(vinyl)3, in the gas", "what_changes": "the central atom, M", "about": "These values are gathered from the members' own records, and the series may have further members that aren't given here. A pair of members is compared in the methods that have both. The methods disagree on it if two put it in opposite orders, each by more than any stated margin, and it's otherwise too close to tell if one is within that margin. Signs are counted likewise. A percentage is null where the mean size is within the margin. Agreement between methods doesn't show that they're right.", "quantities": [{"quantity": "the reaction's enthalpy at 298 K, in kJ/mol", "methods_and_checks": ["Single points, in Gaussian bases, on PBE0-D3(BJ) structures, with shared vibrational and spin–orbit terms. CCSD(T) is in a triple-zeta basis, with MP2's correction to quadruple zeta. A member may never have been made. The check that follows covers only the members that are marked as within it. On 16 measured enthalpies of reductive elimination (of H2, CH4, SiH4 or a halogen, mostly from groups 13 and 14), ωB97M-V is off by a mean of 11 kJ/mol (3.7%), and passes the marks that were set beforehand."], "members": [{"member": "Sc(vinyl)3", "ωB97M-V": 193.0, "PBE0-D3(BJ)": 212.2, "r²SCAN-D4": 210.5, "ωB97M(2)": 193.4, "CCSD(T)": 195.4}, {"member": "Y(vinyl)3", "ωB97M-V": 193.2, "PBE0-D3(BJ)": 210.0, "r²SCAN-D4": 207.0, "ωB97M(2)": 191.1, "CCSD(T)": 190.2}, {"member": "La(vinyl)3", "ωB97M-V": 191.9, "PBE0-D3(BJ)": 205.5, "r²SCAN-D4": 201.8, "ωB97M(2)": 189.0, "CCSD(T)": 186.1}, {"member": "B(vinyl)3", "ωB97M-V": 188.6, "PBE0-D3(BJ)": 211.1, "r²SCAN-D4": 202.1, "ωB97M(2)": 185.0, "CCSD(T)": 183.7}, {"member": "Al(vinyl)3", "ωB97M-V": 181.6, "PBE0-D3(BJ)": 201.1, "r²SCAN-D4": 193.5, "ωB97M(2)": 176.6, "CCSD(T)": 175.9}, {"member": "Ga(vinyl)3", "ωB97M-V": 167.7, "PBE0-D3(BJ)": 187.4, "r²SCAN-D4": 178.3, "ωB97M(2)": 165.4, "CCSD(T)": 165.9}, {"member": "In(vinyl)3", "ωB97M-V": 154.8, "PBE0-D3(BJ)": 173.8, "r²SCAN-D4": 164.4, "ωB97M(2)": 153.1, "CCSD(T)": 153.4}, {"member": "P(vinyl)3", "ωB97M-V": 165.2, "PBE0-D3(BJ)": 188.0, "r²SCAN-D4": 180.0, "ωB97M(2)": 162.3, "CCSD(T)": 159.8}, {"member": "As(vinyl)3", "ωB97M-V": 158.6, "PBE0-D3(BJ)": 178.4, "r²SCAN-D4": 168.9, "ωB97M(2)": 157.3, "CCSD(T)": 154.7}, {"member": "Sb(vinyl)3", "ωB97M-V": 158.3, "PBE0-D3(BJ)": 177.5, "r²SCAN-D4": 168.4, "ωB97M(2)": 156.8, "CCSD(T)": 155.0}, {"member": "Bi(vinyl)3", "note": "In ωB97M-V, the saddle is a mixture of spins (⟨S²⟩ is 0.19, against 0.00 for a pure singlet), and its energy isn't corrected for that. Its own record has more doubts.", "ωB97M-V": 152.6, "PBE0-D3(BJ)": 172.5, "r²SCAN-D4": 163.1, "ωB97M(2)": 151.7, "CCSD(T)": 150.6}], "agreement": {"margin": 4.0, "all methods": {"on_each_member's_sign": {"agree": 11, "disagree": 0}, "on_each_pair's_order": {"agree": 44, "disagree": 0, "too_close_to_tell": 11}}, "PBE0-D3(BJ) against ωB97M-V": {"on_each_member's_sign": {"agree": 11, "disagree": 0}, "on_each_pair's_order": {"agree": 44, "disagree": 0, "too_close_to_tell": 11}, "mean_difference": 19.3, "mean_absolute_difference_as_percent_of_the_mean_size": 11.1, "mean_absolute_difference_in_changes_between_members_as_percent_of_their_mean_size": 13.7}, "r²SCAN-D4 against ωB97M-V": {"on_each_member's_sign": {"agree": 11, "disagree": 0}, "on_each_pair's_order": {"agree": 46, "disagree": 0, "too_close_to_tell": 9}, "mean_difference": 12.0, "mean_absolute_difference_as_percent_of_the_mean_size": 7.0, "mean_absolute_difference_in_changes_between_members_as_percent_of_their_mean_size": 14.6}, "ωB97M(2) against ωB97M-V": {"on_each_member's_sign": {"agree": 11, "disagree": 0}, "on_each_pair's_order": {"agree": 46, "disagree": 0, "too_close_to_tell": 9}, "mean_difference": -2.16, "mean_absolute_difference_as_percent_of_the_mean_size": 1.3, "mean_absolute_difference_in_changes_between_members_as_percent_of_their_mean_size": 8.6}, "CCSD(T) against ωB97M-V": {"on_each_member's_sign": {"agree": 11, "disagree": 0}, "on_each_pair's_order": {"agree": 46, "disagree": 0, "too_close_to_tell": 9}, "mean_difference": -3.16, "mean_absolute_difference_as_percent_of_the_mean_size": 2.1, "mean_absolute_difference_in_changes_between_members_as_percent_of_their_mean_size": 14.2}}}, {"quantity": "the saddle point's enthalpy over the separate reactants at 298 K, in kJ/mol", "methods_and_checks": ["Single points, in Gaussian bases, on PBE0-D3(BJ) structures, with shared vibrational and spin–orbit terms. CCSD(T) is in a triple-zeta basis, with MP2's correction to quadruple zeta. A member may never have been made. The check that follows covers only the members that are marked as within it. A check on 9 measured activation energies (of β-hydride elimination from alkyls of B, Al and Ga, and of the decay of SiH4, Si2H6 and GeH4) missed its marks, as only 5 gave a saddle in PBE0. With ωB97M-V added for such saddles, 9 of the same cases give one, and ωB97M-V is off by a mean of 10 kJ/mol (6.3%), and most on Si2H6, whose saddle lies under its products. Its changes between like molecules are 83% off, and too few are clear for a verdict."], "members": [{"member": "Sc(vinyl)3", "note": "In enthalpy the saddle lies below the separate products, so parting those takes more than this barrier.", "ωB97M-V": 148.7, "PBE0-D3(BJ)": 156.6, "r²SCAN-D4": 151.3, "ωB97M(2)": 148.3, "CCSD(T)": 147.3}, {"member": "Y(vinyl)3", "note": "In enthalpy the saddle lies below the separate products, so parting those takes more than this barrier.", "ωB97M-V": 148.7, "PBE0-D3(BJ)": 155.9, "r²SCAN-D4": 149.9, "ωB97M(2)": 148.2, "CCSD(T)": 147.2}, {"member": "La(vinyl)3", "note": "In enthalpy the saddle lies below the separate products, so parting those takes more than this barrier.", "ωB97M-V": 152.4, "PBE0-D3(BJ)": 162.2, "r²SCAN-D4": 158.1, "ωB97M(2)": 151.3, "CCSD(T)": 150.1}, {"member": "B(vinyl)3", "ωB97M-V": 206.4, "PBE0-D3(BJ)": 223.8, "r²SCAN-D4": 217.8, "ωB97M(2)": 207.1, "CCSD(T)": 205.4}, {"member": "Al(vinyl)3", "ωB97M-V": 197.9, "PBE0-D3(BJ)": 197.1, "r²SCAN-D4": 185.6, "ωB97M(2)": 201.7, "CCSD(T)": 201.0}, {"member": "Ga(vinyl)3", "ωB97M-V": 222.2, "PBE0-D3(BJ)": 221.7, "r²SCAN-D4": 208.0, "ωB97M(2)": 223.5, "CCSD(T)": 222.5}, {"member": "In(vinyl)3", "ωB97M-V": 223.0, "PBE0-D3(BJ)": 224.7, "r²SCAN-D4": 209.2, "ωB97M(2)": 224.2, "CCSD(T)": 224.3}, {"member": "P(vinyl)3", "ωB97M-V": 292.9, "PBE0-D3(BJ)": 278.4, "r²SCAN-D4": 271.3, "ωB97M(2)": 292.9, "CCSD(T)": 292.0}, {"member": "As(vinyl)3", "ωB97M-V": 345.3, "PBE0-D3(BJ)": 331.9, "r²SCAN-D4": 326.8, "ωB97M(2)": 345.6, "CCSD(T)": 346.2}, {"member": "Sb(vinyl)3", "ωB97M-V": 314.0, "PBE0-D3(BJ)": 293.1, "r²SCAN-D4": 274.0, "ωB97M(2)": 310.7, "CCSD(T)": 294.9}, {"member": "Bi(vinyl)3", "note": "In ωB97M-V, the saddle is a mixture of spins (⟨S²⟩ is 0.19, against 0.00 for a pure singlet), and its energy isn't corrected for that. The DFT code warned of the saddle in r²SCAN-D4 (changed spin), so that method's value is less sure.", "ωB97M-V": 286.3, "PBE0-D3(BJ)": 266.2, "r²SCAN-D4": 246.1, "ωB97M(2)": 286.7, "CCSD(T)": 266.4}], "agreement": {"margin": 4.0, "all methods": {"on_each_member's_sign": {"agree": 11, "disagree": 0}, "on_each_pair's_order": {"agree": 48, "disagree": 2, "too_close_to_tell": 5}}, "PBE0-D3(BJ) against ωB97M-V": {"on_each_member's_sign": {"agree": 11, "disagree": 0}, "on_each_pair's_order": {"agree": 49, "disagree": 0, "too_close_to_tell": 6}, "mean_difference": -2.38, "mean_absolute_difference_as_percent_of_the_mean_size": 4.5, "mean_absolute_difference_in_changes_between_members_as_percent_of_their_mean_size": 18.7}, "r²SCAN-D4 against ωB97M-V": {"on_each_member's_sign": {"agree": 11, "disagree": 0}, "on_each_pair's_order": {"agree": 48, "disagree": 2, "too_close_to_tell": 5}, "mean_difference": -12.7, "mean_absolute_difference_as_percent_of_the_mean_size": 7.2, "mean_absolute_difference_in_changes_between_members_as_percent_of_their_mean_size": 24.6}, "ωB97M(2) against ωB97M-V": {"on_each_member's_sign": {"agree": 11, "disagree": 0}, "on_each_pair's_order": {"agree": 51, "disagree": 0, "too_close_to_tell": 4}, "mean_difference": 0.218, "mean_absolute_difference_as_percent_of_the_mean_size": 0.5, "mean_absolute_difference_in_changes_between_members_as_percent_of_their_mean_size": 2.3}, "CCSD(T) against ωB97M-V": {"on_each_member's_sign": {"agree": 11, "disagree": 0}, "on_each_pair's_order": {"agree": 50, "disagree": 0, "too_close_to_tell": 5}, "mean_difference": -3.68, "mean_absolute_difference_as_percent_of_the_mean_size": 2.0, "mean_absolute_difference_in_changes_between_members_as_percent_of_their_mean_size": 9.3}}}]}